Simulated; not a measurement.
{"formula": "C7H8N2O2", "space_group": "P-1", "property": "band gap under pressure", "method": {"name": "r²SCAN+rVV10, from cells of slightly less and more volume with the shape and atoms relaxed, at 0 K", "program": "dft", "known_error": "In our tests of r²SCAN on nine mostly stiff crystals without moments, the gap's dE/d ln V was on average 1.0 eV from the measured one and its dE/dP 7 meV per GPa, though a soft crystal's error per GPa can be many times that."}, "notes": ["Its molecules, chains or layers are only weakly bound to one another, so the modulus, and any slope per GPa, is rough.", "The remaining notes are on the crystal's structure and ground state.", "In a crystal of molecules, the gap in r²SCAN+rVV10 was typically 35 to 45% narrower than by G₀W₀ in our tests."], "caution": "Some of these results are doubtful; see the notes after them.", "structure": {"cell": {"a": 4.289, "b": 9.057, "c": 10.174, "alpha": 111.86, "beta": 94.7, "gamma": 105.92}, "sites": [["C", "2i", 0.0643, 0.0741, 0.2888], ["C", "2i", 0.0698, 0.7953, 0.6438], ["C", "2i", 0.1834, 0.9754, 0.34], ["C", "2i", 0.1951, 0.8963, 0.1059], ["C", "2i", 0.2654, 0.8596, 0.2209], ["C", "2i", 0.3653, 0.5378, 0.8499], ["C", "2i", 0.4069, 0.5084, 0.6987], ["H", "2i", 0.0875, 0.7659, 0.5311], ["H", "2i", 0.2129, 0.9876, 0.4501], ["H", "2i", 0.1189, 0.5432, 0.864], ["H", "2i", 0.2166, 0.8467, -0.0059], ["H", "2i", 0.3466, 0.5901, 0.5374], ["H", "2i", 0.3668, 0.7638, 0.2234], ["H", "2i", 0.4537, 0.3413, 0.075], ["H", "2i", 0.4081, 0.4367, 0.8736], ["O", "2i", 0.0727, 0.0264, 0.1458], ["O", "2i", 0.4646, 0.5953, 0.3707], ["N", "2i", 0.1676, 0.7182, 0.7143], ["N", "2i", 0.3, 0.6002, 0.6383]], "relaxed_in": "r²SCAN+rVV10", "starting_structure": "a measured one from the Crystallography Open Database"}, "values": {"gap_slope_with_pressure_meV_per_GPa": -140, "gap_slope_with_log_volume_eV": 1.54, "least_direct_gap_slope_with_log_volume_eV": 0.36, "hydrostatic_bulk_modulus_GPa": 11.0}, "ground_state": {"method": "r²SCAN+rVV10", "program": "dft", "energy_above_hull_meV_per_atom": 284, "band_gap_eV": 2.57, "magnetic_order": "none"}, "notes_on_the_results": {"notes": ["With 2% less and more volume (steps of 0.02 in ln V), and the shape and atoms relaxed, the pressure changes by +0.24 and −0.20 GPa, which is a bulk modulus of 11.0 GPa. Each 1% of volume changes a by 0.34%, b by 0.34% and c by 0.29%, and the angles too.", "The r²SCAN+rVV10 gap changes by −31 meV when squeezed and by +31 meV when stretched, so dE/d ln V is 1.54 eV and dE/dP is −139.5 meV per GPa.", "The least direct gap changes by −7 meV when squeezed and by +8 meV when stretched, so its dE/d ln V is 0.36 eV and its dE/dP is −32.9 meV per GPa.", "A slope of under 1 eV in the volume is within the method's error, so even its sign is unsure.", "The remaining notes are on the crystal's structure and ground state.", "Its volume ends 10% smaller than in the measured structure from which it began. The calculation leaves out thermal and zero-point expansion."]}, "run_times": {"this_property": ["r²SCAN+rVV10 relaxation in a fixed cell, 11 runs (38 atoms, 120 k-points): from 18 s (1 step) to 2.2 min (10 steps) on 16 vCPUs (Intel Xeon), summing to 13 min.", "r²SCAN+rVV10 single point with band energies, 3 runs (38 atoms, 36 k-points, bands at 89 k-points): 9 to 15 s each on 16 vCPUs, summing to 38 s.", "Together these used 3.7 vCPU-hours."]}}